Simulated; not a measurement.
{"formula": "TlPu2O6", "space_group": "P-31m", "property": "band gap", "method": {"name": "HSE06, without phonons or spin–orbit coupling", "program": "dft", "known_error": "We have no test on such magnets, and in our tests on four magnetic dioxides of actinides HSE06 missed the measured gap by 0.3 eV on average."}, "notes": ["The least direct gap is taken within one spin.", "HSE06's band edges were sought on its k-mesh, at points where the ground state's bands lie at or near their edges, and where its own levels pointed to a narrower gap. So a place that symmetry doesn't fix is usually taken from those bands, and is only rough.", "Spin–orbit coupling, which is left out, splits a partly filled f shell, and may change this gap markedly.", "Coordinates of k are in the reciprocal axes of the conventional cell.", "The remaining notes are on the crystal's structure and ground state.", "A partly filled 5f shell has several states in r²SCAN, and a calculation can end in one that is up to 0.1 eV per atom above the lowest, with another gap and another ranking of the magnetic orders.", "r²SCAN puts the filled 5f levels of plutonium too high and the empty ones too low, so the real gap may be much wider than r²SCAN's, as it was by 1.5 to 2 eV in our tests of three dioxides.", "r²SCAN can choose the wrong magnetic order, or give one to a crystal that really has none."], "caution": "The crystal's structure or ground state is in some doubt; see the notes after the results.", "structure": {"cell": {"a": 5.823, "c": 4.503}, "sites": [["Tl", "1a", 0, 0, 0], ["Pu", "2d", "1/3", "2/3", 0.5], ["O", "6k", 0.3431, 0, 0.2681]], "relaxed_in": "r²SCAN", "starting_structure": "a calculated one from the Open Quantum Materials Database"}, "values": {"band_gap_eV": 1.44, "gap_type": "indirect", "valence_top_at": "near k = (0.44, −0.22, 0.39)", "conduction_bottom_at": "Γ", "least_direct_gap_eV": 1.86, "least_direct_gap_at": "Γ", "band_gap_with_spin_orbit_eV": null}, "ground_state": {"method": "r²SCAN", "program": "dft", "energy_above_hull_meV_per_atom": 230, "band_gap_eV": 0.17, "band_gap_with_spin_orbit_eV": 0.19, "magnetic_order": "ferromagnetic", "kind_of_order_is_decided_in_this_method": false}, "notes_on_the_results": {"notes": ["Both edges belong to the majority spin.", "HSE06 with spin–orbit coupling isn't set up here for magnets. The change that the coupling makes in r²SCAN would leave a gap of 1.46 eV, but what it does to this partly filled shell there needn't hold in HSE06.", "The remaining notes are on the crystal's structure and ground state.", "Started from a learned potential's guess instead, DFT relaxes the crystal into another form, with space group C2 and 18.57 Å³ per atom, which is 15 meV per atom lower, and which the energy above the hull doesn't count.", "The ground state's moments on plutonium are the spins alone, without the orbital moments that spin–orbit coupling brings. The real moments on plutonium, and their order, may be quite different, or they may vanish.", "The magnetic order is undecided, since an order that lay near or below parallel spins in rougher runs has no final run on this structure.", "The gap depends on the magnetic order: on the k-points of the final runs in r²SCAN, an order with opposed spins at +6.7 meV per Pu has a gap about 0.8 eV wider than the given order's.", "A distortion to a lower symmetry shifts atoms by up to 0.03 Å, which is averaged out in the structure that is given."]}, "run_times": {"this_property": ["HSE06 single point with band energies, 2 runs (9 atoms, 80 k-points, bands at 4 k-points, spin-polarised): 1.9 min each on 16 vCPUs.", "PBEsol+U single point, 2 runs (9 atoms, 24 k-points, spin-polarised): 4 to 8 s each on 4 vCPUs (AMD EPYC).", "PBEsol+U search for the lowest filling of the orbitals (9 atoms, 24 k-points, spin-polarised, light settings): 21 s on 4 vCPUs (AMD EPYC).", "Together these used 62 vCPU-minutes."]}}